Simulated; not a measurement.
{"series": "The size of Cr on a site of Zn in crystals with a gap, at the charge -1", "what_changes": "the host", "about": "These values are gathered from the members' own records, and the series may have further members that aren't given here. A pair of members is compared in the methods that have both. The methods disagree on it if two put it in opposite orders, each by more than any stated margin, and it's otherwise too close to tell if one is within that margin. Signs are counted likewise. A percentage is null where the mean size is within the margin. Agreement between methods doesn't show that they're right.", "quantities": [{"quantity": "the relaxation volume with the Fermi level tied to the valence band's edge, in Å³", "methods_and_checks": ["Plane-wave PAW DFT, from supercells' stresses, with each method on its own lattice. Against measurements, and as a share of their mean size, HSE06 missed the volumes of 12 dopants in Si, Ge, GaAs and diamond by 20% on average, the pressure shifts of 16 levels in Si, Ge, GaAs and InP by 19%, and the traceless dipoles of 6 defects in Si and diamond by 26%, with every clear sign right. Most of those levels' shifts are largely the band's own. No other host was checked, and so no oxide or nitride."], "members": [{"member": "zinc-blende ZnS", "HSE06": 3.6, "DD-r²SCAN": 4.0, "r²SCAN": 3.0}, {"member": "zinc-blende ZnSe", "HSE06": 4.6, "DD-r²SCAN": 4.9, "r²SCAN": 4.2}, {"member": "zinc-blende ZnTe", "HSE06": 4.0, "DD-r²SCAN": 4.3, "r²SCAN": 3.6}], "agreement": {"margin": 0.7, "all methods": {"on_each_member's_sign": {"agree": 3, "disagree": 0}, "on_each_pair's_order": {"agree": 1, "disagree": 0, "too_close_to_tell": 2}}, "DD-r²SCAN against HSE06": {"on_each_member's_sign": {"agree": 3, "disagree": 0}, "on_each_pair's_order": {"agree": 1, "disagree": 0, "too_close_to_tell": 2}, "mean_difference": 0.333, "mean_absolute_difference_as_percent_of_the_mean_size": 8.2, "mean_absolute_difference_in_changes_between_members_as_percent_of_their_mean_size": null}, "r²SCAN against HSE06": {"on_each_member's_sign": {"agree": 3, "disagree": 0}, "on_each_pair's_order": {"agree": 1, "disagree": 0, "too_close_to_tell": 2}, "mean_difference": -0.467, "mean_absolute_difference_as_percent_of_the_mean_size": 11.5, "mean_absolute_difference_in_changes_between_members_as_percent_of_their_mean_size": null}}}]}